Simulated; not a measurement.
{"formula": "Ba2YUS6", "space_group": "P2_1/c", "property": "orbital make-up of the electronic states", "method": {"name": "r²SCAN+rVV10, with Löwdin's projections of the states", "program": "our DFT code", "known_error": "In our tests on 61 crystals, our DFT code and VASP agreed within 0.05 eV on a centre and 1 point on a share nine times in ten, but another choice of orbitals often changes a share by 10 to 60% of itself, and typically moves a centre by 0.1 eV, or by 0.3 for an early metal's d and 0.7 for a metal's p."}, "notes": ["Our DFT code projects the states on free atoms' orbitals, made orthogonal by Löwdin's method, and our own script averages over energy, so counts and shares are approximate.", "A shell's centre is the mean energy of the middle 80% of its filled states, over all its element's atoms, and its marks are the means around their 10% and 90% points. Its count includes its share of the bonds, so a formally empty shell has one too.", "Energies are from the valence-band top, and states are counted down to −12 eV, or −17 for Ba 5p, Y 4d, U 6d and S 3p. A shell may have gaps between its marks, so its centre is a mean and needn't be a level. Weight in a distant band can pull a mark far out, and the centre too.", "In reality the 5f states of U are much changed by spin–orbit coupling and by correlation, which are left out, so their figures are only a rough guide.", "The shares of the highest filled and the lowest empty state are means over any states that are degenerate with them. Those within 0.3 eV can differ, since a flatter band nearby can outweigh that state.", "The rest of the states lies in shells that aren't named, such as most elements' outer s, or in no orbital, as between the atoms. Most metals' empty p shells aren't projected on, so their neighbours' counts and shares take in part of that weight.", "The empty d shell of Ba is projected on for the shares, and not for the counts.", "The d shells of Ba, Y and U are wide enough to take in part of the neighbours' states, so their weight in the filled states can be too high.", "These states are calculated without spin–orbit coupling, which would split Ba 5p.", "The remaining notes are on the crystal's structure and ground state.", "A partly filled 5f shell has several states in r²SCAN, and a calculation can end in one that is up to 0.1 eV per atom above the lowest, with another gap and another ranking of the magnetic orders.", "The ground state's moments on uranium are the spins alone, without the orbital moments that spin–orbit coupling brings. The real moments on uranium, and their order, may be quite different, or they may vanish.", "r²SCAN puts the filled 5f levels of uranium too high and the empty ones too low, so the real gap may be much wider than r²SCAN's.", "With spin–orbit coupling a gap in r²SCAN+rVV10 is usually too narrow, so it needn't be nearer the real one than the gap without.", "r²SCAN+rVV10 can choose the wrong magnetic order, or give one to a crystal that really has none."], "caution": "The crystal's structure or ground state is in some doubt; see the notes after the results.", "values": {"filled_shells": {"Ba 5p": {"electrons_per_atom": 6.0, "centre_eV": -12.17, "lower_mark_eV": -12.7, "upper_mark_eV": -11.1}, "Y 4d": {"electrons_per_atom": 1.8, "centre_eV": null, "lower_mark_eV": null, "upper_mark_eV": -1.5}, "U 6d": {"electrons_per_atom": 2.7, "centre_eV": null, "lower_mark_eV": null, "upper_mark_eV": -1.9}, "U 5f": {"electrons_per_atom": 2.8, "centre_eV": -0.93, "lower_mark_eV": -2.1, "upper_mark_eV": 0.0}, "S 3p": {"electrons_per_atom": 4.8, "centre_eV": -1.88, "lower_mark_eV": -3.2, "upper_mark_eV": -0.8}}, "shares_within_0.3_eV_of_the_valence_band_top_percent": {"U 5f": 99}, "shares_within_0.3_eV_of_the_conduction_band_bottom_percent": {"U 5f": 70, "S 3p": 17, "Y 4d": 5, "Ba 5d": 2, "U 6d": 1, "the rest": 4}, "shares_of_the_highest_filled_state_percent": {"U 5f": 99}, "shares_of_the_lowest_empty_state_percent": {"U 5f": 73, "S 3p": 13, "Y 4d": 7, "Ba 5d": 3, "the rest": 5}}, "structure": {"cell": {"a": 7.168, "b": 7.399, "c": 12.529, "beta": 124.9}, "sites": [["Ba", "4e", 0.2658, 0.0605, 0.7498], ["Y", "2a", 0, 0, 0], ["U", "2d", 0.5, 0, 0.5], ["S", "4e", 0.1704, 0.0169, 0.2546], ["S", "4e", 0.2501, 0.6988, 0.0432], ["S", "4e", 0.3473, 0.2086, 0.0446]], "relaxed_in": "r²SCAN+rVV10", "starting_structure": "a calculated one from the Alexandria database"}, "ground_state": {"method": "r²SCAN+rVV10", "program": "our DFT code", "energy_above_hull_meV_per_atom": 0, "magnetic_order": "antiferromagnetic"}, "notes_on_the_results": {"notes": ["Part of Y 4d lies far down, among the s bands, which pull its lower mark down to −11.5 eV, and can pull its centre too, which comes out at −3.50 eV, so neither is given as a value.", "Part of U 6d lies far down, among the s bands, which pull its lower mark down to −12.0 eV, and can pull its centre too, which comes out at −4.46 eV, so neither is given as a value.", "The highest energy at which Ba 5p holds most of the states is −11.97 eV, with no empty range between that and the next filled states.", "The remaining notes are on the crystal's structure and ground state.", "The spins lie 7.2 Å or more apart and hardly couple, so they would be paramagnetic at all but the lowest temperatures.", "The ground state's band edges weren't searched for again with spin–orbit coupling, so its gap with that may be too wide."]}, "run_times": {"this_property": ["Our DFT code, r²SCAN+rVV10 single point with density of states, 2 runs (40 atoms, 36 k-points, 200-point k-mesh for the density of states, spin-polarised): 9.0 to 14 min each on 16 vCPUs.", "Of these, the runs added for the analysis of the shells (methods run: r²SCAN+rVV10) used 3.7 vCPU-hours.", "Of these, the runs added for the analysis of the band edges (methods run: r²SCAN+rVV10) used 2.4 vCPU-hours.", "A calculation may also rest on runs that weren't added for it."]}}